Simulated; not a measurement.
{"formula": "LaCuAs2", "space_group": "I4/mmm", "property": "electric field gradients and quadrupole couplings", "method": {"name": "r²SCAN", "program": "dft", "known_error": "In our tests on 74 crystals, 83 quadrupole couplings of various elements lay typically 10% from the measured ones, and within 25% four times in five, though small ones can be far off."}, "notes": ["The gradients are for atoms at rest. Vzz is the tensor's principal value of largest size. A coupling is the size of eQVzz/h, for the isotope's tabulated quadrupole moment Q (Stone, IAEA, INDC(NDS)-0833, 2021). A site's number counts its element's sites in the structure's order."], "caution": "Some of these results are doubtful; see the notes after them.", "values": {"sites": {"La": {"Vzz_1e21_V_per_m2": 0.85, "asymmetry": 0.0, "isotope": "139La", "quadrupole_coupling_size_MHz": 4.24, "highest_NQR_line_MHz": 0.909}, "Cu": {"Vzz_1e21_V_per_m2": 0.92, "asymmetry": 0.0, "Vzz_axis": "along c", "isotope": "63Cu", "quadrupole_coupling_size_MHz": 4.88, "highest_NQR_line_MHz": 2.44}, "As1": {"Vzz_1e21_V_per_m2": -32.8, "asymmetry": 0.29, "isotope": "75As", "quadrupole_coupling_size_MHz": 247, "highest_NQR_line_MHz": 125}, "As2": {"Vzz_1e21_V_per_m2": 0.59, "asymmetry": 0.0, "isotope": "75As", "quadrupole_coupling_size_MHz": 4.45, "highest_NQR_line_MHz": 2.23}}}, "structure": {"cell": {"a": 4.015, "c": 20.692}, "sites": [["La", "4e", 0, 0, 0.1185], ["Cu", "4d", 0, 0.5, 0.25], ["As", "4c", 0, 0.5, 0], ["As", "4e", 0, 0, 0.321]], "relaxed_in": "r²SCAN", "starting_structure": "a calculated one from the Alexandria database"}, "ground_state": {"method": "r²SCAN", "program": "dft", "energy_above_hull_meV_per_atom": 7, "magnetic_order": "none"}, "notes_on_the_results": {"notes": ["By Löwdin's projections, Cu's d orbitals hold 9.74 electrons, and dxy + dx²−y² − (dxz + dyz)/2 − dz² is +0.04, with z along the axis of Vzz. These counts move charge from anions to cations, so they compare only between sites with like neighbours, and to about 0.03 electron. A positive imbalance makes Vzz more positive, but uneven p orbitals, which aren't counted, often outweigh it.", "At La, As1 and As2, a coarser mesh of k-points may change the gradient by up to a quarter, or by 0.04 × 10²¹ V/m² where it is small.", "The remaining notes are on the crystal's structure and ground state.", "The crystal lies 7 meV per atom above another structure of this formula, one built by analogy in space group Fmm2."]}, "run_times": {"this_property": ["r²SCAN single point with electric field gradients (8 atoms, 2,700 k-points): 11 s on 16 vCPUs (AMD EPYC).", "r²SCAN single point with electric field gradients (8 atoms, 1,152 k-points): 34 s on 4 vCPUs (Intel Xeon).", "r²SCAN single point (8 atoms, 576 k-points): 22 s on 4 vCPUs (Intel Xeon).", "Together these used 6.7 vCPU-minutes."]}}